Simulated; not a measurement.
{"formula": "CsRu2O8", "space_group": "R-3m", "property": "magnetic ground state among collinear orders", "method": {"name": "r²SCAN", "program": "dft", "known_error": "On oxides and halides that come out as metals without a U in our tests, it told rightly whether a magnet has a net moment or is an antiferromagnet in 25 of 44, and gave moments to 32 of 38 that have no magnetic order. Its competing phases and elements may have used any of our builds. Put on one zero, their energies agreed within 0.13 meV per atom in nine of ten, but about one magnetic run in fifty ended in another state."}, "notes": ["The moments are spins alone, and a site's is that within a sphere whose radius is about 0.4 of its atom's shortest bond.", "A label such as O1 counts that element's sites, in the structure's order.", "The polarisation is averaged over about 0.1 eV.", "Without a U, r²SCAN can turn an insulating oxide or halide with moments into a metal.", "r²SCAN can give a metal moments that are too large, or that the real one lacks, and can choose the wrong order."], "caution": "Some of these results are doubtful; see the notes after them.", "structure": {"cell": {"a": 5.832, "c": 20.975}, "sites": [["Cs", "3a", 0, 0, 0], ["Ru", "6c", 0, 0, 0.2302], ["O", "6c", 0, 0, 0.1488], ["O", "18h", 0.158, 0.842, 0.2585]], "relaxed_in": "r²SCAN", "starting_structure": "a calculated one from the Alexandria database"}, "values": {"magnetic_order": "ferromagnetic", "kind_of_order_is_decided_in_this_method": true, "net_moment_μB_per_formula_unit": 1.0, "magnetisation_T": 0.057, "site_moments_μB": {"Ru": 0.2, "O1": 0.04, "O2": 0.04}, "spin_polarisation_at_fermi_level_percent": 100, "whole_band_gap_of_the_insulating_spin_eV": 3.0, "list_of_orders": [{"order": "parallel spins", "energy_meV_per_magnetic_atom": 0}, {"order": "spins opposed in none of the Ru–Ru pairs at 4.29 Å, all at 5.48 Å and none at 7.24 Å", "energy_meV_per_magnetic_atom": 6.2}, {"order": "spins opposed in 1/3 of the Ru–Ru pairs at 4.29 Å, 1/3 at 5.48 Å and 2/3 at 7.24 Å", "energy_meV_per_magnetic_atom": 11.3}, {"order": "spins opposed in 1/3 of the Ru–Ru pairs at 4.29 Å, 1/3 at 5.48 Å and all at 7.24 Å", "energy_meV_per_magnetic_atom": 15.4}, {"order": "spins opposed in all of the Ru–Ru pairs at 4.29 Å, none at 5.48 Å and all at 7.24 Å", "energy_meV_per_magnetic_atom": 18.1}]}, "ground_state": {"method": "r²SCAN", "program": "dft", "energy_above_hull_meV_per_atom": 26}, "notes_on_the_results": {"notes": ["By their coarse meshes of k-points, the list's energies can be several meV off.", "The crystal's relaxation began in space group C2/m with 11 atoms in the primitive cell, and ended within 0.03 Å of the higher symmetry of space group R-3m.", "This is the lowest state found from 15 collinear starts. The list's distances and energies, per Ru, are from rougher runs with fewer k-points, on the structure relaxed from parallel spins. With the two compared states relaxed and with the full k-points, the best other state lies 4.3 meV per Ru higher. The list leaves out further states, from +17.9 up.", "The ground state's Fermi level lies about 0.2 eV above a gap of about 2.6 eV, with 1 electron between them for every 11 atoms. It is a half-metal, with its gap in the minority spin."]}}